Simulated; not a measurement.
{"formula": "SmYb4O(BO3)3", "space_group": "Cm", "property": "refractive index and optical absorption", "method": {"name": "r²SCAN by independent particles, moved to HSE06's gap, without excitons, local fields, phonons or spin–orbit coupling", "program": "our DFT code"}, "notes": ["Optical spectrum by independent particles, in our DFT code with r²SCAN, without excitons, local fields, phonons or spin–orbit coupling. Every transition is moved up by 1.49 eV, which makes the least direct gap 1.57 eV, as in HSE06. That is also its band gap.", "The remaining notes are on the crystal's structure and ground state.", "Sm is calculated as trivalent, with its 4f electrons held in the core, so their moment and levels are left out. Its PAW file is pslibrary's, regenerated with an added f projector that was set by agreement with VASP.", "r²SCAN binds trivalent Yb too weakly, by about 0.6 eV for each Yb atom beyond its usual error, and divalent YbCl₂ by 0.4, in our tests against measurement.", "r²SCAN puts ytterbium's filled 4f states too high, so the real gap may be much wider than r²SCAN's.", "The ground state's values with spin–orbit coupling are our DFT code's without it, plus the changes that VASP finds in r²SCAN, since our DFT code can't add it with our PAW files that hold 4f electrons in the core."], "caution": "Some of these results are doubtful; see the notes after them.", "values": {"refractive_index_at_589_nm": null, "onset_of_direct_absorption_at_1_per_μm_eV": null}, "structure": {"cell": {"a": 8.087, "b": 16.012, "c": 3.613, "beta": 101.5}, "sites": [["Sm", "2a", 0.0014, 0, 0.0018], ["Yb", "4b", 0.1424, 0.3887, 0.3283], ["Yb", "4b", 0.2624, 0.1822, 0.6536], ["B", "2a", 0.378, 0, 0.7004], ["B", "4b", 0.4496, 0.3051, 0.0862], ["O", "2a", 0.2041, 0, 0.6053], ["O", "2a", 0.8237, 0, 0.4209], ["O", "4b", 0.0881, 0.144, 0.0772], ["O", "4b", 0.2919, 0.327, 0.8863], ["O", "4b", 0.4639, 0.075, 0.7494], ["O", "4b", 0.4693, 0.2318, 0.2884]], "relaxed_in": "r²SCAN", "starting_structure": "a guess, made by putting other elements into another crystal's structure, and relaxing or resizing it with learned potentials"}, "ground_state": {"method": "r²SCAN", "program": "our DFT code", "energy_above_hull_meV_per_atom": 49, "magnetic_order_without_the_4f_moments_of_Sm": "none"}, "notes_on_the_results": {"notes": ["The unshifted direct gap is under 0.15 eV. The dipoles grow as one over that gap, and a shift doesn't shrink them, so the absorption near the edge can be far too high. So none of the figures in these notes is given as a value.", "The transition across r²SCAN's least direct gap, at Γ, is forbidden or nearly so: its Kane energy 2|p|²/m is under 0.01 eV. No transition at that point up to 3.0 eV higher has a mean Kane energy of 1 eV.", "Averaged over polarisations, absorption reaches 1 per μm (10⁴ cm⁻¹) at 1.59 eV, which is 0.02 eV above the band gap of 1.57 eV, and 10 per μm at 1.72 eV. At 589 nm (2.10 eV) it is 24 per μm.", "The polarisations' onsets lie close together: their spread, from where one reaches 1 per μm to where all do, is 0.04 eV.", "Up to 9 eV, the mean ε₂, smoothed by 0.1 eV, has peaks of 6.3 at 1.9 eV and 5.3 at 3.0 eV.", "With the ions held, the mean permittivity is 5.38 in the static limit, for a long-wave index of 2.32 and a birefringence of 0.124. At 589 nm the mean refractive index is 1.82 (1.80 at 7° from c, 1.92 along b and 1.79 nearly perpendicular to the bc plane), with a birefringence of 0.133. That photon's energy lies above the direct gap, so the index there is the real part of a complex one, and can change fast with the wavelength. The mean index doesn't rise from 656 nm to 486, where it is 2.79 and 2.23, so it has no Abbe number.", "Sunlight (AM1.5G) offers 26.7 mA/cm² above the band gap of 1.57 eV, of which a film 500 nm thick on a mirror, with no reflection at its front, absorbs 26.0. With only the radiative loss of a perfect absorber with that gap, the film's efficiency would be 30.4%.", "The shift exceeds the gap that it corrects, so the strength of the absorption near the edge is uncertain. Local fields, which are strong in a molecule or a molecular ion, would lower the index most along its bonds, and can halve the birefringence. The 4f electrons of Sm are held in the core, so every transition from or to them is missing. r²SCAN misplaces the f levels of Yb, so the transitions from or to them are unreliable."], "on_the_method": {"known_error": "Our tests don't cover a spectrum that fails its checks."}}, "run_times": {"this_property": ["Our DFT code, HSE06 single point with band energies (18 atoms, 81 k-points, bands at 6 k-points): 6.6 min on 16 vCPUs (Intel Xeon).", "Our DFT code, r²SCAN single point with independent-particle optics (18 atoms, 288 k-points, 72-point k-mesh for the optics, 165 bands, k·p interpolation between the k-points): 31 s on 16 vCPUs (AMD EPYC).", "Our DFT code, r²SCAN single point with independent-particle optics (18 atoms, 288 k-points, 1 k-point for the optics, 46 empty bands): 1.9 min on 16 vCPUs (Intel Xeon).", "Together these used 2.4 vCPU-hours."]}}